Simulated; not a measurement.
{"series": "The cleavage of C11b crystals on (1 1 1)", "what_changes": "the crystal", "about": "These values are gathered from the members' own records, and the series may have further members that aren't given here. A pair of members is compared in the methods that have both. The methods disagree on it if two put it in opposite orders, each by more than any stated margin, and it's otherwise too close to tell if one is within that margin. Signs are counted likewise. A percentage is null where the mean size is within the margin. Agreement between methods doesn't show that they're right.", "quantities": [{"quantity": "the lowest relaxed work of separation, in J/m²", "methods_and_checks": ["The work of separation is the energy to part the crystal at a cut, per unit area, and so is the sum of the two new faces' energies. The rigid one moves the two sides apart with no atom relaxed, and the traction is its slope with the opening. r²SCAN relaxed a member in VASP 6.6.1 (a patched build), and any other functional is a single point on its structures, strained to its own lattice but for HSE06 and r²SCAN+rVV10. The main method missed its check against published measurements, most of them taken from abstracts or at second hand: Griffith's toughness was off by 64% (1.3 MPa√m) at the median of 12 measured planes of metallic crystals, and too low in 9, as plastic flow adds to the real one, and the order was right in 60% of the pairs whose measurements differ by over 30%. The plane of lowest toughness was one that is seen to cleave most readily in 36 of 47 crystals."], "members": [{"member": "MoSi2", "note": "No wider cell was searched.", "r2SCAN": 4.95, "PBEsol": 5.35, "RPBE": 4.34, "r2SCAN+rVV10": 5.54}, {"member": "WSi2", "note": "No wider cell was searched.", "r2SCAN": 5.08, "PBEsol": 5.44, "RPBE": 4.42, "r2SCAN+rVV10": 5.69}], "agreement": {"margin": 0.03, "all methods": {"on_each_member's_sign": {"agree": 2, "disagree": 0}, "on_each_pair's_order": {"agree": 1, "disagree": 0}}, "PBEsol against r2SCAN": {"on_each_member's_sign": {"agree": 2, "disagree": 0}, "on_each_pair's_order": {"agree": 1, "disagree": 0}, "mean_difference": 0.38, "mean_absolute_difference_as_percent_of_the_mean_size": 7.6, "mean_absolute_difference_in_changes_between_members_as_percent_of_their_mean_size": 30.8}, "RPBE against r2SCAN": {"on_each_member's_sign": {"agree": 2, "disagree": 0}, "on_each_pair's_order": {"agree": 1, "disagree": 0}, "mean_difference": -0.635, "mean_absolute_difference_as_percent_of_the_mean_size": 12.7, "mean_absolute_difference_in_changes_between_members_as_percent_of_their_mean_size": 38.5}, "r2SCAN+rVV10 against r2SCAN": {"on_each_member's_sign": {"agree": 2, "disagree": 0}, "on_each_pair's_order": {"agree": 1, "disagree": 0}, "mean_difference": 0.6, "mean_absolute_difference_as_percent_of_the_mean_size": 12.0, "mean_absolute_difference_in_changes_between_members_as_percent_of_their_mean_size": 15.4}}}, {"quantity": "the rigid work of separation, in J/m²", "methods_and_checks": ["The work of separation is the energy to part the crystal at a cut, per unit area, and so is the sum of the two new faces' energies. The rigid one moves the two sides apart with no atom relaxed, and the traction is its slope with the opening. r²SCAN relaxed a member in VASP 6.6.1 (a patched build), and any other functional is a single point on its structures, strained to its own lattice but for HSE06 and r²SCAN+rVV10. The main method missed its check against published measurements, most of them taken from abstracts or at second hand: Griffith's toughness was off by 64% (1.3 MPa√m) at the median of 12 measured planes of metallic crystals, and too low in 9, as plastic flow adds to the real one, and the order was right in 60% of the pairs whose measurements differ by over 30%. The plane of lowest toughness was one that is seen to cleave most readily in 36 of 47 crystals."], "members": [{"member": "MoSi2", "note": "No wider cell was searched.", "r2SCAN": 5.31, "PBEsol": 5.66, "RPBE": 4.66, "r2SCAN+rVV10": 5.9}, {"member": "WSi2", "note": "No wider cell was searched.", "r2SCAN": 5.68, "PBEsol": 5.96, "RPBE": 4.97, "r2SCAN+rVV10": 6.29}], "agreement": {"margin": 0.03, "all methods": {"on_each_member's_sign": {"agree": 2, "disagree": 0}, "on_each_pair's_order": {"agree": 1, "disagree": 0}}, "PBEsol against r2SCAN": {"on_each_member's_sign": {"agree": 2, "disagree": 0}, "on_each_pair's_order": {"agree": 1, "disagree": 0}, "mean_difference": 0.315, "mean_absolute_difference_as_percent_of_the_mean_size": 5.7, "mean_absolute_difference_in_changes_between_members_as_percent_of_their_mean_size": 18.9}, "RPBE against r2SCAN": {"on_each_member's_sign": {"agree": 2, "disagree": 0}, "on_each_pair's_order": {"agree": 1, "disagree": 0}, "mean_difference": -0.68, "mean_absolute_difference_as_percent_of_the_mean_size": 12.4, "mean_absolute_difference_in_changes_between_members_as_percent_of_their_mean_size": 16.2}, "r2SCAN+rVV10 against r2SCAN": {"on_each_member's_sign": {"agree": 2, "disagree": 0}, "on_each_pair's_order": {"agree": 1, "disagree": 0}, "mean_difference": 0.6, "mean_absolute_difference_as_percent_of_the_mean_size": 10.9, "mean_absolute_difference_in_changes_between_members_as_percent_of_their_mean_size": 5.4}}}, {"quantity": "the peak of the rigid traction, in GPa", "methods_and_checks": ["The work of separation is the energy to part the crystal at a cut, per unit area, and so is the sum of the two new faces' energies. The rigid one moves the two sides apart with no atom relaxed, and the traction is its slope with the opening. r²SCAN relaxed a member in VASP 6.6.1 (a patched build), and any other functional is a single point on its structures, strained to its own lattice but for HSE06 and r²SCAN+rVV10. The main method missed its check against published measurements, most of them taken from abstracts or at second hand: Griffith's toughness was off by 64% (1.3 MPa√m) at the median of 12 measured planes of metallic crystals, and too low in 9, as plastic flow adds to the real one, and the order was right in 60% of the pairs whose measurements differ by over 30%. The plane of lowest toughness was one that is seen to cleave most readily in 36 of 47 crystals."], "members": [{"member": "MoSi2", "note": "No wider cell was searched.", "r2SCAN": 38.3, "PBEsol": 39.9, "RPBE": 35.2, "r2SCAN+rVV10": 39.5}, {"member": "WSi2", "note": "No wider cell was searched.", "r2SCAN": 41.3, "PBEsol": 42.1, "RPBE": 37.5, "r2SCAN+rVV10": 42.5}], "agreement": {"margin": 0.3, "all methods": {"on_each_member's_sign": {"agree": 2, "disagree": 0}, "on_each_pair's_order": {"agree": 1, "disagree": 0}}, "PBEsol against r2SCAN": {"on_each_member's_sign": {"agree": 2, "disagree": 0}, "on_each_pair's_order": {"agree": 1, "disagree": 0}, "mean_difference": 1.2, "mean_absolute_difference_as_percent_of_the_mean_size": 3.0, "mean_absolute_difference_in_changes_between_members_as_percent_of_their_mean_size": 26.7}, "RPBE against r2SCAN": {"on_each_member's_sign": {"agree": 2, "disagree": 0}, "on_each_pair's_order": {"agree": 1, "disagree": 0}, "mean_difference": -3.45, "mean_absolute_difference_as_percent_of_the_mean_size": 8.7, "mean_absolute_difference_in_changes_between_members_as_percent_of_their_mean_size": 23.3}, "r2SCAN+rVV10 against r2SCAN": {"on_each_member's_sign": {"agree": 2, "disagree": 0}, "on_each_pair's_order": {"agree": 1, "disagree": 0}, "mean_difference": 1.2, "mean_absolute_difference_as_percent_of_the_mean_size": 3.0, "mean_absolute_difference_in_changes_between_members_as_percent_of_their_mean_size": 0.0}}}, {"quantity": "Griffith's toughness at its least, in MPa√m", "methods_and_checks": ["The work of separation is the energy to part the crystal at a cut, per unit area, and so is the sum of the two new faces' energies. The rigid one moves the two sides apart with no atom relaxed, and the traction is its slope with the opening. r²SCAN relaxed a member in VASP 6.6.1 (a patched build), and any other functional is a single point on its structures, strained to its own lattice but for HSE06 and r²SCAN+rVV10. The main method missed its check against published measurements, most of them taken from abstracts or at second hand: Griffith's toughness was off by 64% (1.3 MPa√m) at the median of 12 measured planes of metallic crystals, and too low in 9, as plastic flow adds to the real one, and the order was right in 60% of the pairs whose measurements differ by over 30%. The plane of lowest toughness was one that is seen to cleave most readily in 36 of 47 crystals."], "members": [{"member": "MoSi2", "note": "No wider cell was searched.", "r2SCAN": 1.46}, {"member": "WSi2", "note": "No wider cell was searched.", "r2SCAN": 1.54}]}]}